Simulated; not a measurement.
{"formula": "Na3Li3In2F12", "space_group": "Ia-3d", "property": "dielectric response", "method": {"name": "r²SCAN perturbation theory, at 0 K", "program": "dft", "known_error": "In our tests against measurements, in r²SCAN, electronic permittivities of main-group and closed-shell compounds were typically 4% too high (65 crystals), and static ones under 20 were 4% off (85, mostly measured at room temperature)."}, "notes": ["The indices and the reflectance, at normal incidence, hold well below the gap and above the vibrations, and the polarisability is by Clausius and Mossotti's relation.", "Tensors have x along a and y in the plane of a and b, and a Born tensor is that of the atom at its site's listed position, with a row for each direction of the field.", "The listed frequencies are harmonic, at Γ and transverse, with each degenerate set given once. Stability away from Γ wasn't calculated.", "The remaining notes are on the crystal's structure and ground state.", "The gap of a halide in r²SCAN is typically 25 to 35% too narrow, by our tests."], "values": {"static_permittivity": 5.83, "electronic_permittivity": 1.98, "ionic_permittivity": 3.85, "refractive_index": 1.41, "principal_refractive_indices": [1.408, 1.408, 1.408], "birefringence": 0.0, "reflectance_below_the_gap": 0.029, "electronic_polarisability_Å3_per_formula_unit": 14.7, "static_permittivity_tensor": [[5.83, 0, 0], [0, 5.83, 0], [0, 0, 5.83]], "electronic_permittivity_tensor": [[1.98, 0, 0], [0, 1.98, 0], [0, 0, 1.98]], "born_charges_e": [{"site": "Na", "mean": 1.08, "tensor": [[1.02, 0, 0], [0, 1.1, -0.01], [0, -0.01, 1.1]]}, {"site": "Li", "mean": 1.04, "tensor": [[1.06, 0, 0], [0, 1.02, -0.08], [0, 0.08, 1.02]]}, {"site": "In", "mean": 2.91, "tensor": [[2.91, 0.03, 0.07], [0.07, 2.91, 0.03], [0.03, 0.07, 2.91]]}, {"site": "F", "mean": -1.01, "tensor": [[-0.88, -0.02, -0.12], [-0.01, -0.88, -0.13], [-0.14, -0.1, -1.29]]}], "infrared_active_frequencies_cm-1": [53, 65, 121, 144, 146, 156, 180, 183, 206, 212, 228, 410, 422, 458, 480, 493, 541], "permittivity_that_each_adds": [0.02, 0.0, 0.15, 0.04, 0.91, 0.02, 0.97, 0.06, 0.0, 0.73, 0.13, 0.0, 0.08, 0.0, 0.55, 0.08, 0.09], "other_optical_frequencies_cm-1": [60, 61, 84, 84, 98, 100, 106, 107, 107, 112, 113, 122, 129, 130, 130, 134, 135, 142, 153, 156, 157, 162, 166, 167, 170, 174, 183, 183, 185, 187, 192, 195, 197, 198, 199, 206, 213, 219, 220, 222, 229, 236, 245, 246, 258, 259, 260, 260, 263, 276, 286, 300, 357, 366, 385, 387, 400, 434, 437, 438, 440, 445, 448, 454, 473, 473, 478, 489, 496, 502, 506, 506, 511, 521, 535, 535, 551, 573, 586, 598], "highest_polar_longitudinal_frequency_cm-1": 597}, "structure": {"cell": {"a": 12.599}, "sites": [["Na", "24c", 0.125, 0, 0.25], ["Li", "24d", 0.375, 0, 0.25], ["In", "16a", 0, 0, 0], ["F", "96h", 0.0305, 0.055, 0.6524]], "relaxed_in": "r²SCAN", "starting_structure": "a measured one from the Crystallography Open Database"}, "ground_state": {"method": "r²SCAN", "program": "dft", "energy_above_hull_meV_per_atom": 0, "magnetic_order": "none"}, "notes_on_the_results": {"notes": ["Of the 3.85 that the ions add to the mean permittivity, 0.97 comes from the vibration at 180 cm⁻¹ (kinetic energy 71% F and 24% Na), 0.91 from that at 146 cm⁻¹ (82% Na and 11% F) and 0.73 from that at 212 cm⁻¹ (61% F, 21% Na and 16% In). The lowest vibration that adds 0.1 or more is at 121 cm⁻¹ (45% Na, 43% F and 10% In), and adds 0.15. The polar vibrations' mean frequency, weighted by what each adds and taken over inverse squares, is 186 cm⁻¹. That leaves out those under 121 cm⁻¹, which together add only 0.02.", "The lowest optical vibration's kinetic energy is 54% In and 35% F, and the highest one's 58% Li and 41% F.", "The structure's symmetry forbids piezoelectricity."]}, "run_times": {"this_property": ["r²SCAN DFPT Γ-point phonons, permittivity and Born charges with their ground state (80 atoms, 3×3×3 k-mesh): 81 min on 16 vCPUs (Intel Xeon)."]}}